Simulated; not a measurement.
{"formula": "La7IrI12", "space_group": "R-3", "property": "magnetic ground state among collinear orders", "method": {"name": "r²SCAN+rVV10", "program": "dft", "known_error": "On insulators without a U in our tests, it told rightly whether a magnet has a net moment or is an antiferromagnet in 124 of 135, missed measured ordered moments by 0.4 μB on average, and gave an order to 9 of 22 that really have none. Its competing phases and elements may have used any of our builds. Put on one zero, their energies agreed within 0.13 meV per atom in nine of ten, but about one magnetic run in fifty ended in another state."}, "notes": ["The moments are spins alone, and a site's is that within a sphere whose radius is about 0.4 of its atom's shortest bond.", "A label such as La1 counts that element's sites, in the structure's order.", "The values with spin–orbit coupling rest on a further run, with no atom moved and the spins started along c. All the others leave it out."], "caution": "Some of these results are doubtful; see the notes after them.", "structure": {"cell": {"a": 16.152, "c": 10.912}, "sites": [["La", "3a", 0, 0, 0], ["La", "18f", 0.0447, 0.1609, 0.3471], ["Ir", "3b", 0, 0, 0.5], ["I", "18f", 0.02, 0.5883, 0.164], ["I", "18f", 0.053, 0.1905, 0.8443]], "relaxed_in": "r²SCAN+rVV10", "starting_structure": "a calculated one from the Alexandria database"}, "values": {"magnetic_order": "antiferromagnetic", "kind_of_order_is_decided_in_this_method": true, "net_moment_μB_per_formula_unit": 0.0, "site_moments_μB": {"La1": [0.21, -0.21], "La2": [0.07, -0.07], "Ir": [0.04, -0.04]}, "with_spin_orbit": {"sizes_of_spin_moments_μB": {"La": {"from": 0.06, "to": 0.21}}}, "without_it_on_the_same_k_points": {"sizes_of_spin_moments_μB": {"La": {"from": 0.06, "to": 0.21}}}, "list_of_orders_from_another_structure_or_filling": [{"order": "the ground state's order (spins opposed in 2/3 of the La1–La1 pairs at 10.01 Å)", "energy_meV_per_magnetic_atom": -11.2}, {"order": "parallel spins on La1", "energy_meV_per_magnetic_atom": 0}, {"order": "spins opposed in all of the La1–La1 pairs at 10.01 Å", "energy_meV_per_magnetic_atom": 5.0}, {"order": "spins opposed in 1/3 of the La1–La1 pairs at 10.01 Å", "energy_meV_per_magnetic_atom": 7.2}]}, "ground_state": {"method": "r²SCAN+rVV10", "program": "dft", "energy_above_hull_meV_per_atom": 16}, "notes_on_the_results": {"notes": ["By their coarse meshes of k-points, the list's energies can be several meV off.", "The runs in the list of orders had another structure, spin state or filling of the orbitals than the ground state, so their energies don't measure the coupling of its spins.", "Spins are opposed in 2/3 of the La1–La1 pairs at 10.01 Å and in none at 10.91 Å. The spins form alternating (110) layers, 8.1 Å apart. With its spins parallel, the net moment is 1.94 μB per formula unit, which counts the spin outside the spheres too.", "This is the lowest state found from seven collinear starts. The list's distances and energies, per magnetic atom, are from rougher runs with fewer k-points, on the structure to which parallel spins first relaxed. With the two compared states relaxed and with the full k-points, this state lies 5.3 meV per magnetic atom below parallel spins. The list leaves out the state without moments, which lies at +56. The atoms that count as magnetic here are 1/7 of the La.", "Parallel spins gain 27 meV per magnetic atom on leaving the crystal's symmetry, under which the electrons share a degenerate level's orbitals equally. That comes from filling some of those orbitals rather than others, together with the distortion, and mostly from the filling if the atoms hardly move. The comparison of the orders allows for it.", "In its magnetic order, a distortion strains the crystal by up to 0.9% and shifts atoms by up to 0.08 Å, which is averaged out in the structure that is given.", "The ground state's band edges weren't searched for again with spin–orbit coupling, so its gap with that may be too wide.", "In r²SCAN+rVV10, a gap as narrow as this crystal's is often half the real one, or less."]}}